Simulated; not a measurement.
{"formula": "Pd8In2Sn", "space_group": "C2/m", "property": "orbital make-up of the electronic states", "method": {"name": "r²SCAN, with Löwdin's projections of the states", "program": "our DFT code", "known_error": "In our tests on 61 crystals, our DFT code and VASP agreed within 0.05 eV on a centre and 1 point on a share nine times in ten, but another choice of orbitals often changes a share by 10 to 60% of itself, and typically moves a centre by 0.1 eV, or by 0.3 for an early metal's d and 0.7 for a metal's p."}, "notes": ["Our DFT code projects the states on free atoms' orbitals, made orthogonal by Löwdin's method, and our own script averages over energy, so counts and shares are approximate.", "A shell's centre is the mean energy of the middle 80% of its filled states, over all its element's atoms, and its marks are the means around their 10% and 90% points. Its count includes its share of the bonds, so a formally empty shell has one too.", "Energies are from the Fermi level, and states are counted down to −12 eV, or −17 for In 5s, In 5p, Sn 5s and Sn 5p. A shell may have gaps between its marks, so its centre is a mean and needn't be a level. Weight in a distant band can pull a mark far out, and the centre too.", "Densities of states are of both spins, and are converged to about 5%, except beside narrow peaks and in dips. Those at the Fermi level are averaged over about 0.1 eV, so beside a steep edge they take in its tail.", "The rest of the states lies in shells that aren't named, such as most elements' outer s, or in no orbital, as between the atoms. Most metals' empty p shells aren't projected on, so their neighbours' counts and shares take in part of that weight.", "These states are calculated without spin–orbit coupling, which would split In 5p and Sn 5p."], "values": {"filled_shells": {"Pd 4d": {"electrons_per_atom": 9.4, "centre_eV": -2.78, "lower_mark_eV": -4.6, "upper_mark_eV": -1.1}, "In 5s": {"electrons_per_atom": 1.1, "centre_eV": -6.46, "lower_mark_eV": -8.2, "upper_mark_eV": -1.9}, "In 5p": {"electrons_per_atom": 2.0, "centre_eV": -3.74, "lower_mark_eV": -6.6, "upper_mark_eV": -0.8}, "Sn 5s": {"electrons_per_atom": 1.3, "centre_eV": -8.17, "lower_mark_eV": -9.4, "upper_mark_eV": -2.1}, "Sn 5p": {"electrons_per_atom": 2.5, "centre_eV": -4.07, "lower_mark_eV": -5.6, "upper_mark_eV": -0.9}}, "states_at_the_fermi_level_per_eV_per_atom": 0.43, "mean_states_per_eV_per_atom_in_ranges_from_the_fermi_level": {"−1.5 to 0 eV": 0.93, "−0.3 to 0 eV": 0.41, "0 to 0.3 eV": 0.41, "0 to 1.5 eV": 0.35}, "shares_at_the_fermi_level_percent": {"Pd 4d": 56, "In 5p": 16, "Sn 5p": 9, "In 5s": 4, "Sn 5s": 2, "the rest": 14}, "states_at_the_fermi_level_per_eV_per_atom_of_its_element": {"Pd 4d": 0.33, "In 5s": 0.093, "In 5p": 0.38, "Sn 5s": 0.1, "Sn 5p": 0.43}}, "structure": {"cell": {"a": 14.284, "b": 4.157, "c": 6.254, "beta": 106}, "sites": [["Pd", "4i", 0.0928, 0, 0.4543], ["Pd", "4i", 0.1747, 0, 0.9155], ["Pd", "4i", 0.3519, 0, 0.8], ["Pd", "4i", 0.4628, 0, 0.2666], ["In", "4i", 0.2838, 0, 0.3429], ["Sn", "2a", 0, 0, 0]], "relaxed_in": "r²SCAN", "starting_structure": "a calculated one from the Alexandria database"}, "ground_state": {"method": "r²SCAN", "program": "our DFT code", "energy_above_hull_meV_per_atom": 44, "magnetic_order": "none"}, "notes_on_the_results": {"notes": ["Within 1.5 eV of the Fermi level the density of states, per eV and atom and averaged over about 0.1 eV, is highest (1.72) at the lower end of that range. Within 1.5 eV of the Fermi level it is lowest (0.27) at the upper end of that range."]}, "run_times": {"this_property": ["Our DFT code, r²SCAN single point with density of states (11 atoms, 486 k-points, 3,179-point k-mesh for the density of states): 81 s on 16 vCPUs (AMD EPYC)."]}}